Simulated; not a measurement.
{"formula": "Sr2NiRuO6", "space_group": "Fm-3m", "property": "Bader charges", "method": {"name": "r²SCAN+U (U = 2.4 eV on Ni), with Bader's analysis of the density", "program": "our DFT code", "known_error": "In our tests on over 100 crystals, our DFT code's and VASP's mean charges of an element differed by 0.01 e in the median, and by about 0.3 e at most, in perchlorates, where our DFT code's match a calculation with all the electrons."}, "notes": ["A Bader charge is not an oxidation state: in a salt it's usually smaller, and in an alloy it also counts how the atoms share the space.", "Our own script averages the atoms' charges, and gives any maximum of the density on a bond between two like atoms of a non-metal or metalloid to those atoms.", "Electrons between the atoms, as in an electride, count as an atom's unless the density has a maximum there.", "The remaining notes are on the crystal's structure and ground state.", "r²SCAN+U can choose the wrong magnetic order, or give one to a crystal that really has none."], "caution": "The crystal's structure or ground state is in some doubt; see the notes after the results.", "structure": {"cell": {"a": 7.836}, "sites": [["Sr", "8c", 0.25, 0.25, 0.25], ["Ni", "4a", 0, 0, 0], ["Ru", "4b", 0.5, 0.5, 0.5], ["O", "24e", 0.2568, 0, 0]], "relaxed_in": "r²SCAN+U (U = 2.4 eV on Ni)", "starting_structure": "a calculated one from the Materials Project"}, "values": {"mean_charges_e": {"Sr": 1.65, "Ni": 1.42, "Ru": 2.23, "O": -1.16}, "mean_basin_volumes_Å3": {"Sr": 15.7, "Ni": 7.9, "Ru": 8.9, "O": 12.0}}, "ground_state": {"method": "r²SCAN+U", "program": "our DFT code", "energy_above_hull_meV_per_atom": 12, "magnetic_order": "ferromagnetic"}, "notes_on_the_results": {"notes": ["The remaining notes are on the crystal's structure and ground state.", "The Ru ions lie on a symmetry axis and, by a rough count from the net moment, may have their d level partly filled. Uniform strains that split it led to no clearly lower state, but no run started from a Jahn–Teller distortion that alternates from ion to ion. So r²SCAN+U could have missed a gap that needs such a distortion, or an order of the orbitals or charges.", "The crystal comes out as a metal with its U, which suits insulators: a U favours moments, and an order of charges or orbitals that would open a gap can be missed.", "The ground state leaves out spin–orbit coupling, which is strong on Ru, and can change or remove the moments, and with them the order and any gap."]}, "run_times": {"this_property": ["Our DFT code, r²SCAN+U single point with Bader charges (10 atoms, 1,024 k-points, spin-polarised): 37 s on 4 vCPUs (AMD EPYC)."]}}